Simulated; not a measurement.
{"film": "amorphous CaMgSi₂O₆", "gas": "NH₃", "bond": "Ca–O", "reaction": "Ca–O + NH₃ → Ca–NH₂ + H–O", "method": "Plane-wave PAW DFT in VASP 6.6.1, at Γ, in fixed periodic cells with one molecule and no spin. The learned potential PET-MAD, with D3(BJ), proposed paths from each bond's roomiest sides, chose the bonds that DFT repeats, and chose the optimiser's steps. r²SCAN+rVV10 converged every minimum and saddle on its own forces at 400 eV, and relaxed down both sides of each saddle. Vibrations, and the energies that an outcome or a doubt quotes, are also at those settings. The other energies are single points at those structures, at 600 eV and with harder PAW datasets for most non-metals, in r²SCAN+rVV10, r²SCAN, rev-vdW-DF2 and PBE0-D3(BJ), of which the last three may prefer other structures. The top and the products were also tried as a triplet and with opposed spins, in r²SCAN+rVV10.", "cells": "The film is modelled by 6 periodic cells, with no surface, which were chosen from 8 for a low energy, a wide gap and few dangling bonds. First the learned potential PET-MAD-S 1.6 quenched them from the melt at a median of about 70 K/ps, with springs to keep hot anions from pairing. r²SCAN, in an earlier build of our DFT code, then aged each by keeping whichever of over 100 local disturbances lowered it, and r²SCAN+rVV10 relaxed it to zero stress. This record uses 3 of them, with their atoms relaxed again in VASP.", "atoms_in_a_cell": {"Ca": 11, "Mg": 11, "O": 66, "Si": 22}, "check_against_measurements": "These reactions missed our check against the literature, which is thin, and covers only H₂O and H₂ at Si–O, Ge–O, Si–Si and Si–N. With zero-point energies, r²SCAN+rVV10's lowest energies of reaction were 0.5 to 1.6 eV under four measured enthalpies, in silica, a sodium silicate and amorphous silicon, with one sign right. That mean error of 1.1 eV, or 530% of their size, misses both our first mark of 35% and the looser 0.3 eV that replaced it. Looking afterwards, we found each measured value between our lowest and typical ones, so these quickly made cells' most strained bonds are probably weaker than those that such measurements see. Only two of three measured orders were right, as H₂ came out harder to free from silicon than from its nitride. Two barriers met their mark of 25% on average, which says little: H₂'s release from silicon was 36% too high, and SiO₂'s typical barrier for H₂O matched a value that a model only extrapolates from the growth of cracks.", "known_errors": "In 14 such reactions of small molecules, all four functionals put the top too low against CCSD(T), by 0.16 to 0.23 eV on average (12 to 18%). So their agreement doesn't bound the error, and a rate may be 10³ to 10⁴ times too high at 25 °C, though tunnelling would raise the true one. Their energies of reaction were 0.03 to 0.05 eV off (4 to 8%). At 26 bonds in films, none of them a sulphide or selenide, our second DFT code agreed in r²SCAN+rVV10 to about 0.01 eV (1 to 2%). So did a 2×2×2 mesh, but for In₂O₃ and silicon's Si–Si, where it was 0.05 to 0.08 eV higher (3 to 13%). The search can miss the molecule's lowest pose near a bond, which leaves a barrier too low. The rest is by the learned potential. In a cell twice as wide, tops moved by 0.05 eV on average (3%) and products by 0.08 eV (13%), mostly down. The choice of random bonds leaves a typical value unsure by about 0.2 eV (11% of a top, and 27% of an energy of reaction), and a lowest value depends on these cells' few most strained bonds. The search is less sure in a film with a metal. In three of six such cases, twice the effort found a top or products 0.3 to 0.4 eV lower (about half the lowest values' mean size). It moved medians by up to 0.4 eV (45% of their mean size) for H₂O, and by up to 1.9 eV (160%) for HBr in Al₂O₃, so a large molecule's typical values in a dense film mean little.", "definitions": "The molecule H–Y splits across one of the film's bonds M–X, to give M–Y and X–H. Here M is Ca, X is O, and Y is the molecule's N. At a metal, Y usually ends among several cations, of which M is only one and needn't be the nearest, so a film's different bonds can give much the same products. Energies over the free gas include the strain of making room in a cell of fixed volume, which a surface would spare, and which can outweigh the bonds' own energies in a dense film or for a large molecule. The molecule reacts alone, inside the film. A second molecule, a surface, a charge or a radical can lower the barrier greatly. Other reactions, as where H goes to an atom that isn't bonded to M, weren't searched, and may be easier or end lower. These products too may lie lower once they have moved further apart. The top is the path's highest saddle, and the barrier counts from the lowest minimum found before it, which is usually the intact molecule near the bond or bound to M. Its way through the film to that minimum isn't included, and may be the slower step. The potential also proposed other forms of the molecule and of the products near the path's two ends, and the ways between those and the path weren't followed. The energy of reaction is that of the products' lowest form found. Where the film relaxed lower once the gas was taken away, energies count from that. Rates are for one bond, by harmonic transition-state theory, with no tunnelling or back reaction. Only the molecule, M, X and X's own H vibrate, none more softly than 60 cm⁻¹. A prefactor goes with the barrier as given, and so holds the zero-point term. The rate at 1 bar is the rate once there times the chance that a molecule is there, in equilibrium with an ideal gas, and free energies have each gas at 1 bar. The film needn't last at these temperatures.", "search": "The cells have 190 such bonds. The potential searched 24 at random, and 24 more whose tops or products were their cell's lowest in a quicker look at the rest. At the random ones it found a saddle at 12, products that didn't last at 6, no path at 4 and other bonds reacting too or instead at 2. Those counts aren't DFT's.", "summary_eV": {"the lowest top over the free gas": {"r²SCAN+rVV10": 0.6, "r²SCAN": 0.89, "rev-vdW-DF2": 0.83, "PBE0-D3(BJ)": 0.57, "note": "M and X stay bonded."}, "the barrier at the bond with the lowest top": {"r²SCAN+rVV10": 1.09, "r²SCAN": 1.09, "rev-vdW-DF2": 1.1, "PBE0-D3(BJ)": 1.08, "note": "M and X stay bonded."}, "the lowest energy of reaction": {"r²SCAN+rVV10": 0.41, "r²SCAN": 0.7, "rev-vdW-DF2": 0.64, "PBE0-D3(BJ)": 0.37, "note": "M and X stay bonded."}, "a typical top over the free gas": {"r²SCAN+rVV10": 1.8, "r²SCAN": 2.11, "rev-vdW-DF2": 1.95, "PBE0-D3(BJ)": 1.86, "note": "It's over 3 bonds. The potential found a path of this reaction's own at only 12 of 24 random bonds. M and X stay bonded at 2 of them. A doubt at one of them: With the gas taken from the path's start, the film relaxes to a form 0.41 eV over its first, so energies over the bare film may be too high by as much, and the barrier off by as much. A doubt at one of them: The path's own end is only 0.17 eV under its top, so the way on to the products' lowest form may pass higher."}, "a typical barrier": {"note": "None is given at a metal, where it would mostly measure dragging a bound molecule from another cation to a crowded bond."}, "a typical energy of reaction": {"r²SCAN+rVV10": 1.53, "r²SCAN": 1.84, "rev-vdW-DF2": 1.66, "PBE0-D3(BJ)": 1.57, "note": "It's over 3 bonds. The potential found a path of this reaction's own at only 12 of 24 random bonds. M and X stay bonded at 2 of them. A doubt at one of them: With the gas taken from the path's start, the film relaxes to a form 0.41 eV over its first, so energies over the bare film may be too high by as much, and the barrier off by as much."}}, "methods_agree_on": {"the sign of the lowest energy of reaction": true, "the sign of a typical energy of reaction": true, "the order of the bonds' tops": true, "the order of their energies of reaction": true}, "bonds": [{"cell": 1, "atoms_M_and_X": [5, 39], "chosen_for": "a low top", "outcome": "The path has one saddle.", "over_the_free_gas_and_the_bare_film_eV": {"before the top": {"r²SCAN+rVV10": -0.03, "r²SCAN": 0.25, "rev-vdW-DF2": 0.18, "PBE0-D3(BJ)": -0.06}, "top": {"r²SCAN+rVV10": 0.8, "r²SCAN": 1.11, "rev-vdW-DF2": 1.05, "PBE0-D3(BJ)": 0.8}, "products": {"r²SCAN+rVV10": 0.63, "r²SCAN": 0.93, "rev-vdW-DF2": 0.87, "PBE0-D3(BJ)": 0.62}}, "barrier_eV": {"r²SCAN+rVV10": 0.84, "r²SCAN": 0.85, "rev-vdW-DF2": 0.87, "PBE0-D3(BJ)": 0.86}, "r²SCAN+rVV10": {"zero-point_energies_to_add_eV": {"before the top": 0.14, "top": 0.05, "products": 0.09}, "top's_imaginary_wavenumber_with_the_rest_of_the_film_held_per_cm": 393, "bare_film": {"M's_neighbours_Å": "O 2.23, O 2.28, O 2.38, O 2.45, O 2.77", "X's_neighbours_Å": "Si 1.61, Ca 2.38, Ca 2.45, Ca 2.70", "angles_at_X_from_M_degrees": [112, 118, 136], "distances_Å": {"M–X": 2.38}, "Bader_charges": {"M": 1.66, "X": -1.6}, "gap_at_Γ_eV": {"r²SCAN+rVV10": 4.73, "PBE0-D3(BJ)": 6.69}}, "before the top": {"distances_Å": {"M–X": 2.49, "M–Y": 2.68, "Y–H": 1.04, "X–H": 1.6}, "Bader_charges": {"M": 1.64, "X": -1.57, "Y": -1.43, "H": 0.5}, "Y's_neighbours_Å": "H 1.02, H 1.02, H 1.04, Ca 2.41, Ca 2.68", "other_bonds_changed": {"made": {"Ca–N(Y)": 1, "Mg–O": 1}, "parted": {"Ca–O(X)": 1, "Mg–O": 1}}, "gap_at_Γ_eV": {"r²SCAN+rVV10": 4.72, "PBE0-D3(BJ)": 6.66}}, "top": {"distances_Å": {"M–X": 3.54, "M–Y": 2.3, "Y–H": 2.18, "X–H": 0.97}, "Bader_charges": {"M": 1.6, "X": -1.48, "Y": -1.44, "H": 0.65}, "other_bonds_changed": {"made": {"Ca–N(Y)": 1, "Mg–O": 1}, "parted": {"Ca–O": 1, "Mg–O": 1}}, "gap_at_Γ_eV": {"r²SCAN+rVV10": 3.55, "PBE0-D3(BJ)": 5.39}}, "products": {"distances_Å": {"M–X": 3.37, "M–Y": 2.27, "Y–H": 2.97, "X–H": 0.99}, "Bader_charges": {"M": 1.61, "X": -1.51, "Y": -1.48, "H": 0.67}, "Y's_neighbours_Å": "H 1.02, H 1.03, Ca 2.27, Ca 2.50, Ca 2.59", "other_bonds_changed": {"made": {"Ca–N(Y)": 2, "Ca–O": 1, "Mg–O": 1}, "parted": {"Ca–O": 3, "Mg–O": 1}}, "gap_at_Γ_eV": {"r²SCAN+rVV10": 3.76, "PBE0-D3(BJ)": 5.6}}, "atoms_about_M_at_the_top_Å": "Ca(M) 0.00 0.00 0.00; O 1.17 0.96 -1.63; O 0.80 -2.07 -0.48; N(Y) -0.29 1.61 1.61; O -1.92 -0.05 -1.31; O 1.76 -0.60 1.78; H 0.58 1.39 2.09; H(H) -1.86 1.82 0.11; H -0.99 1.54 2.35; O(X) -2.31 2.68 0.14; O 0.11 3.43 -1.15; Ca 0.08 3.90 1.10; Si -3.29 2.97 1.45; O -4.18 1.73 1.88; Ca -1.90 4.30 -1.59; O -2.29 3.45 2.75; O -1.50 5.41 0.37; O -4.05 4.28 0.90", "rates": {"25 °C": {"log10_prefactor_per_s": 14.1, "log10_rate_once_there_per_s": 0.0, "log10_rate_at_1_bar_per_s": -9.5, "its_range_over_the_methods": [-14.6, -9.5], "free_energy_of_reaction_eV": 1.19}, "400 °C": {"log10_prefactor_per_s": 13.7, "log10_rate_once_there_per_s": 7.5, "log10_rate_at_1_bar_per_s": -1.5, "its_range_over_the_methods": [-3.8, -1.5], "free_energy_of_reaction_eV": 1.82}, "900 °C": {"log10_prefactor_per_s": 13.7, "log10_rate_once_there_per_s": 10.1, "log10_rate_at_1_bar_per_s": 1.4, "its_range_over_the_methods": [0.2, 1.5], "free_energy_of_reaction_eV": 2.62}}}}, {"cell": 1, "atoms_M_and_X": [11, 82], "chosen_for": "being typical", "outcome": "The path has one saddle. The barrier counts from another minimum of the molecule's, which lies 0.36 eV under the path's start. M and X stay bonded in the products.", "over_the_free_gas_and_the_bare_film_eV": {"before the top": {"r²SCAN+rVV10": -0.06, "r²SCAN": 0.24, "rev-vdW-DF2": 0.14, "PBE0-D3(BJ)": -0.04}, "top": {"r²SCAN+rVV10": 1.34, "r²SCAN": 1.66, "rev-vdW-DF2": 1.49, "PBE0-D3(BJ)": 1.44}, "products": {"r²SCAN+rVV10": 1.31, "r²SCAN": 1.63, "rev-vdW-DF2": 1.45, "PBE0-D3(BJ)": 1.4}}, "barrier_eV": {"r²SCAN+rVV10": 1.4, "r²SCAN": 1.42, "rev-vdW-DF2": 1.36, "PBE0-D3(BJ)": 1.48}, "r²SCAN+rVV10": {"zero-point_energies_to_add_eV": {"before the top": 0.14, "top": 0.08, "products": 0.1}, "top's_imaginary_wavenumber_with_the_rest_of_the_film_held_per_cm": 61, "bare_film": {"M's_neighbours_Å": "O 2.28, O 2.29, O 2.36, O 2.41, O 2.55, O 2.75, O 2.85", "X's_neighbours_Å": "Si 1.64, Ca 2.35, Ca 2.41, Ca 2.59", "angles_at_X_from_M_degrees": [98, 101, 161], "distances_Å": {"M–X": 2.41}, "Bader_charges": {"M": 1.62, "X": -1.6}, "gap_at_Γ_eV": {"r²SCAN+rVV10": 4.73, "PBE0-D3(BJ)": 6.69}}, "before the top": {"distances_Å": {"M–X": 2.58, "M–Y": 2.68, "Y–H": 1.03, "X–H": 1.81}, "Bader_charges": {"M": 1.62, "X": -1.59, "Y": -1.4, "H": 0.46}, "Y's_neighbours_Å": "H 1.02, H 1.03, H 1.03, Mg 2.20, Ca 2.68", "other_bonds_changed": {"made": {"Mg–N(Y)": 1}}, "gap_at_Γ_eV": {"r²SCAN+rVV10": 4.71, "PBE0-D3(BJ)": 6.66}}, "top": {"distances_Å": {"M–X": 3.05, "M–Y": 2.37, "Y–H": 2.87, "X–H": 0.96}, "Bader_charges": {"M": 1.58, "X": -1.45, "Y": -1.54, "H": 0.62}, "other_bonds_changed": {"made": {"Ca–O": 4, "Ca–N(Y)": 1, "Mg–N(Y)": 1}, "parted": {"Ca–O": 1, "Ca–O(X)": 1, "Mg–O": 1}}, "gap_at_Γ_eV": {"r²SCAN+rVV10": 3.57, "PBE0-D3(BJ)": 5.42}}, "products": {"distances_Å": {"M–X": 2.59, "M–Y": 2.4, "Y–H": 3.54, "X–H": 0.97}, "Bader_charges": {"M": 1.6, "X": -1.46, "Y": -1.52, "H": 0.62}, "Y's_neighbours_Å": "H 1.02, H 1.02, Mg 2.02, Ca 2.40, Ca 2.67", "other_bonds_changed": {"made": {"Ca–O": 4, "Ca–N(Y)": 1, "Mg–N(Y)": 1}, "parted": {"Ca–O": 1, "Ca–O(X)": 1, "Mg–O": 1}}, "gap_at_Γ_eV": {"r²SCAN+rVV10": 3.56, "PBE0-D3(BJ)": 5.4}}, "atoms_about_M_at_the_top_Å": "Ca(M) 0.00 0.00 0.00; O 2.01 -0.87 0.54; O -0.88 -2.07 0.70; N(Y) 0.63 1.56 -1.68; O -2.13 0.40 1.04; O 0.96 1.98 1.06; H 1.55 1.12 -1.59; O 0.37 -0.14 2.56; H(H) 0.41 -1.21 -2.40; Si 1.86 -0.66 2.15; H 0.32 1.34 -2.62; O -2.56 -0.49 -1.44; O(X) -0.35 -0.88 -2.89; Mg -0.49 3.17 -1.18; Si -1.95 -1.37 -2.66; Si 1.98 3.02 0.40; O -1.78 -2.93 -2.19; O 1.13 4.14 -0.50; O -1.23 2.97 -2.93; O 2.98 0.81 -3.08; Ca 2.56 3.33 -2.50; O -2.48 -1.24 -4.16; O 1.92 -1.26 -4.64; Ca -0.36 -0.89 -5.30", "rates": {"25 °C": {"log10_prefactor_per_s": 13.7, "log10_rate_once_there_per_s": -10.0, "log10_rate_at_1_bar_per_s": -19.1, "its_range_over_the_methods": [-24.5, -19.1], "free_energy_of_reaction_eV": 1.87}, "400 °C": {"log10_prefactor_per_s": 13.3, "log10_rate_once_there_per_s": 2.8, "log10_rate_at_1_bar_per_s": -5.9, "its_range_over_the_methods": [-8.3, -5.9], "free_energy_of_reaction_eV": 2.48}, "900 °C": {"log10_prefactor_per_s": 13.3, "log10_rate_once_there_per_s": 7.3, "log10_rate_at_1_bar_per_s": -1.2, "its_range_over_the_methods": [-2.6, -1.2], "free_energy_of_reaction_eV": 3.26}}}, "doubts": ["Some of these results are doubtful; see the notes after them."], "notes_on_the_results": {"doubts": ["With the gas taken from the path's start, the film relaxes to a form 0.41 eV over its first, so energies over the bare film may be too high by as much, and the barrier off by as much."]}}, {"cell": 3, "atoms_M_and_X": [1, 87], "chosen_for": "being typical", "outcome": "The path has one saddle. The barrier counts from another minimum of the molecule's, which lies 0.02 eV under the path's start. The products' lowest form is 0.42 eV under the path's own end.", "over_the_free_gas_and_the_bare_film_eV": {"before the top": {"r²SCAN+rVV10": 0.28, "r²SCAN": 0.56, "rev-vdW-DF2": 0.49, "PBE0-D3(BJ)": 0.28}, "top": {"r²SCAN+rVV10": 2.14, "r²SCAN": 2.44, "rev-vdW-DF2": 2.3, "PBE0-D3(BJ)": 2.17}, "products": {"r²SCAN+rVV10": 1.54, "r²SCAN": 1.85, "rev-vdW-DF2": 1.66, "PBE0-D3(BJ)": 1.6}}, "barrier_eV": {"r²SCAN+rVV10": 1.87, "r²SCAN": 1.87, "rev-vdW-DF2": 1.8, "PBE0-D3(BJ)": 1.89}, "r²SCAN+rVV10": {"zero-point_energies_to_add_eV": {"before the top": 0.14, "top": 0.01, "products": 0.03}, "top's_imaginary_wavenumber_with_the_rest_of_the_film_held_per_cm": 208, "bare_film": {"M's_neighbours_Å": "O 2.24, O 2.28, O 2.36, O 2.44, O 2.74", "X's_neighbours_Å": "Si 1.62, Mg 2.09, Ca 2.44, Ca 2.56", "angles_at_X_from_M_degrees": [90, 95, 123], "distances_Å": {"M–X": 2.44}, "Bader_charges": {"M": 1.65, "X": -1.62}, "gap_at_Γ_eV": {"r²SCAN+rVV10": 4.42, "PBE0-D3(BJ)": 6.39}}, "before the top": {"distances_Å": {"M–X": 2.43, "M–Y": 2.38, "Y–H": 1.02, "X–H": 3.88}, "Bader_charges": {"M": 1.63, "X": -1.61, "Y": -1.22, "H": 0.41}, "Y's_neighbours_Å": "H 1.01, H 1.02, H 1.02, Ca 2.38", "gap_at_Γ_eV": {"r²SCAN+rVV10": 4.4, "PBE0-D3(BJ)": 6.37}}, "top": {"distances_Å": {"M–X": 2.99, "M–Y": 2.32, "Y–H": 1.69, "X–H": 1.09}, "Bader_charges": {"M": 1.64, "X": -1.52, "Y": -1.4, "H": 0.58}, "other_bonds_changed": {"made": {"Ca(M)–O": 1, "Mg–O": 1}, "parted": {"Ca(M)–O": 1, "Ca–O(X)": 1}}, "gap_at_Γ_eV": {"r²SCAN+rVV10": 3.73, "PBE0-D3(BJ)": 5.5}}, "products": {"distances_Å": {"M–X": 3.71, "M–Y": 2.59, "Y–H": 5.14, "X–H": 1.09}, "Bader_charges": {"M": 1.65, "X": -1.55, "Y": -1.51, "H": 0.64}, "Y's_neighbours_Å": "H 1.02, H 1.02, Mg 2.09, Ca 2.59, Ca 2.78", "other_bonds_changed": {"made": {"Ca(M)–O": 1, "Ca–N(Y)": 1, "Mg–N(Y)": 1}, "parted": {"Ca(M)–O": 1}}, "gap_at_Γ_eV": {"r²SCAN+rVV10": 3.45, "PBE0-D3(BJ)": 5.28}}, "atoms_about_M_at_the_top_Å": "Ca(M) 0.00 0.00 0.00; O 0.64 -1.97 1.00; N(Y) -1.36 1.16 -1.48; O 0.46 -0.71 -2.20; H(H) -2.28 -0.15 -0.93; O -1.91 1.19 1.23; O 2.05 0.48 1.71; O 1.56 1.60 -1.71; O(X) -2.89 -0.75 -0.25; H -1.41 0.93 -2.48; H -2.10 1.84 -1.33; Si -3.25 0.50 0.77; Mg 0.22 3.10 -2.02; O -1.70 -2.81 -2.02; O -3.43 -0.39 -2.79; O -4.25 1.46 -0.17; Mg -3.55 -2.16 -1.96; O -4.21 0.11 2.03; O -1.59 3.87 -2.21; Mg -4.82 0.74 -2.01", "rates": {"25 °C": {"log10_prefactor_per_s": 14.7, "log10_rate_once_there_per_s": -16.8, "log10_rate_at_1_bar_per_s": -31.4, "its_range_over_the_methods": [-36.3, -31.4], "free_energy_of_reaction_eV": 2.03}, "400 °C": {"log10_prefactor_per_s": 13.6, "log10_rate_once_there_per_s": -0.4, "log10_rate_at_1_bar_per_s": -11.3, "its_range_over_the_methods": [-13.5, -11.3], "free_energy_of_reaction_eV": 2.65}, "900 °C": {"log10_prefactor_per_s": 13.2, "log10_rate_once_there_per_s": 5.2, "log10_rate_at_1_bar_per_s": -4.3, "its_range_over_the_methods": [-5.5, -4.3], "free_energy_of_reaction_eV": 3.42}}}, "doubts": ["Some of these results are doubtful; see the notes after them."], "notes_on_the_results": {"doubts": ["The path's own end is only 0.17 eV under its top, so the way on to the products' lowest form may pass higher."]}}, {"cell": 3, "atoms_M_and_X": [4, 65], "chosen_for": "a low top and low products", "outcome": "The path has one saddle. The molecule rests on another atom than M, and the barrier includes its move from there, where it may split more easily. M and X stay bonded in the products.", "over_the_free_gas_and_the_bare_film_eV": {"before the top": {"r²SCAN+rVV10": -0.49, "r²SCAN": -0.2, "rev-vdW-DF2": -0.27, "PBE0-D3(BJ)": -0.51}, "top": {"r²SCAN+rVV10": 0.6, "r²SCAN": 0.89, "rev-vdW-DF2": 0.83, "PBE0-D3(BJ)": 0.57}, "products": {"r²SCAN+rVV10": 0.41, "r²SCAN": 0.7, "rev-vdW-DF2": 0.64, "PBE0-D3(BJ)": 0.37}}, "barrier_eV": {"r²SCAN+rVV10": 1.09, "r²SCAN": 1.09, "rev-vdW-DF2": 1.1, "PBE0-D3(BJ)": 1.08}, "r²SCAN+rVV10": {"zero-point_energies_to_add_eV": {"before the top": 0.15, "top": 0.05, "products": 0.06}, "top's_imaginary_wavenumber_with_the_rest_of_the_film_held_per_cm": 354, "bare_film": {"M's_neighbours_Å": "O 2.26, O 2.31, O 2.36, O 2.52, O 2.58, O 2.60", "X's_neighbours_Å": "Si 1.62, Ca 2.19, Ca 2.31", "angles_at_X_from_M_degrees": [108, 132], "distances_Å": {"M–X": 2.31}, "Bader_charges": {"M": 1.66, "X": -1.56}, "gap_at_Γ_eV": {"r²SCAN+rVV10": 4.42, "PBE0-D3(BJ)": 6.39}}, "before the top": {"distances_Å": {"M–X": 2.36, "M–Y": 3.23, "Y–H": 1.03, "X–H": 1.64}, "Bader_charges": {"M": 1.66, "X": -1.56, "Y": -1.38, "H": 0.52}, "Y's_neighbours_Å": "H 1.02, H 1.02, H 1.03, Mg 2.10", "other_bonds_changed": {"made": {"Mg–O": 1, "Mg–N(Y)": 1}, "parted": {"Mg–O": 1}}, "gap_at_Γ_eV": {"r²SCAN+rVV10": 4.47, "PBE0-D3(BJ)": 6.43}}, "top": {"distances_Å": {"M–X": 2.54, "M–Y": 2.47, "Y–H": 1.71, "X–H": 1.0}, "Bader_charges": {"M": 1.64, "X": -1.53, "Y": -1.48, "H": 0.69}, "other_bonds_changed": {"made": {"Mg–N(Y)": 1}}, "gap_at_Γ_eV": {"r²SCAN+rVV10": 3.76, "PBE0-D3(BJ)": 5.62}}, "products": {"distances_Å": {"M–X": 2.5, "M–Y": 2.37, "Y–H": 2.38, "X–H": 1.08}, "Bader_charges": {"M": 1.63, "X": -1.53, "Y": -1.46, "H": 0.66}, "Y's_neighbours_Å": "H 1.01, H 1.02, Mg 2.08, Ca 2.37", "other_bonds_changed": {"made": {"Mg–O": 1, "Mg–N(Y)": 1}}, "gap_at_Γ_eV": {"r²SCAN+rVV10": 3.75, "PBE0-D3(BJ)": 5.61}}, "atoms_about_M_at_the_top_Å": "Ca(M) 0.00 0.00 0.00; O 2.00 -0.92 0.40; O -1.91 1.00 0.91; O 0.64 0.53 2.28; N(Y) 1.54 1.92 -0.29; H(H) 1.11 1.29 -1.83; O(X) 0.23 1.13 -2.27; H 1.59 2.13 0.71; O -0.19 -1.22 -2.58; O -1.36 -2.51 0.24; H 1.23 2.82 -0.65; Mg 2.54 0.27 1.95; Si -0.07 0.12 -3.54; Mg 3.60 1.81 -0.71; Ca -1.03 2.86 -2.84; O 2.88 1.42 -2.88; O -1.52 0.71 -4.03; O 3.72 1.76 1.50; O 2.09 3.71 2.03; O 1.01 -0.01 -4.71; O 1.13 3.50 -3.58; Si 2.67 3.00 -3.24", "rates": {"25 °C": {"log10_prefactor_per_s": 14.5, "log10_rate_once_there_per_s": -3.9, "log10_rate_at_1_bar_per_s": -6.0, "its_range_over_the_methods": [-11.0, -5.6], "free_energy_of_reaction_eV": 0.93}, "400 °C": {"log10_prefactor_per_s": 13.8, "log10_rate_once_there_per_s": 5.7, "log10_rate_at_1_bar_per_s": -0.1, "its_range_over_the_methods": [-2.3, 0.1], "free_energy_of_reaction_eV": 1.58}, "900 °C": {"log10_prefactor_per_s": 13.6, "log10_rate_once_there_per_s": 9.0, "log10_rate_at_1_bar_per_s": 2.1, "its_range_over_the_methods": [0.9, 2.3], "free_energy_of_reaction_eV": 2.4}}}}, {"cell": 3, "atoms_M_and_X": [4, 72], "chosen_for": "being typical", "outcome": "The path has one saddle. The molecule rests on another atom than M, and the barrier includes its move from there, where it may split more easily. M and X stay bonded in the products.", "over_the_free_gas_and_the_bare_film_eV": {"before the top": {"r²SCAN+rVV10": -0.49, "r²SCAN": -0.2, "rev-vdW-DF2": -0.27, "PBE0-D3(BJ)": -0.51}, "top": {"r²SCAN+rVV10": 1.92, "r²SCAN": 2.23, "rev-vdW-DF2": 2.06, "PBE0-D3(BJ)": 1.95}, "products": {"r²SCAN+rVV10": 1.72, "r²SCAN": 2.02, "rev-vdW-DF2": 1.87, "PBE0-D3(BJ)": 1.72}}, "barrier_eV": {"r²SCAN+rVV10": 2.42, "r²SCAN": 2.43, "rev-vdW-DF2": 2.33, "PBE0-D3(BJ)": 2.47}, "r²SCAN+rVV10": {"zero-point_energies_to_add_eV": {"before the top": 0.15, "top": 0.05, "products": 0.1}, "top's_imaginary_wavenumber_with_the_rest_of_the_film_held_per_cm": 107, "bare_film": {"M's_neighbours_Å": "O 2.26, O 2.31, O 2.36, O 2.52, O 2.58, O 2.60", "X's_neighbours_Å": "Si 1.59, Mg 1.96, Ca 2.36", "angles_at_X_from_M_degrees": [104, 129], "distances_Å": {"M–X": 2.36}, "Bader_charges": {"M": 1.66, "X": -1.61}, "gap_at_Γ_eV": {"r²SCAN+rVV10": 4.42, "PBE0-D3(BJ)": 6.39}}, "before the top": {"distances_Å": {"M–X": 2.37, "M–Y": 3.23, "Y–H": 1.02, "X–H": 3.4}, "Bader_charges": {"M": 1.66, "X": -1.61, "Y": -1.38, "H": 0.39}, "Y's_neighbours_Å": "H 1.02, H 1.02, H 1.03, Mg 2.10", "other_bonds_changed": {"made": {"Mg–O": 1, "Mg–N(Y)": 1}, "parted": {"Mg–O": 1}}, "gap_at_Γ_eV": {"r²SCAN+rVV10": 4.47, "PBE0-D3(BJ)": 6.44}}, "top": {"distances_Å": {"M–X": 2.59, "M–Y": 2.41, "Y–H": 1.96, "X–H": 1.04}, "Bader_charges": {"M": 1.62, "X": -1.54, "Y": -1.57, "H": 0.64}, "other_bonds_changed": {"made": {"Mg–N(Y)": 2}}, "gap_at_Γ_eV": {"r²SCAN+rVV10": 3.81, "PBE0-D3(BJ)": 5.6}}, "products": {"distances_Å": {"M–X": 2.66, "M–Y": 2.46, "Y–H": 3.07, "X–H": 1.0}, "Bader_charges": {"M": 1.63, "X": -1.53, "Y": -1.59, "H": 0.67}, "Y's_neighbours_Å": "H 1.02, H 1.03, Mg 2.10, Mg 2.19, Ca 2.46", "other_bonds_changed": {"made": {"Mg–N(Y)": 2}}, "gap_at_Γ_eV": {"r²SCAN+rVV10": 3.58, "PBE0-D3(BJ)": 5.43}}, "atoms_about_M_at_the_top_Å": "Ca(M) 0.00 0.00 0.00; O 1.91 -0.77 0.83; O 0.15 1.48 -1.79; H(H) -0.63 1.91 1.24; O -0.22 -0.87 -2.20; N(Y) 1.20 2.01 0.56; H 1.04 2.20 -0.43; O -1.29 -2.05 0.72; O(X) -1.61 1.56 1.29; O 0.47 0.85 2.97; Mg 2.23 0.79 2.15; H 1.38 2.92 0.98; Mg -2.04 0.42 3.04; Si -2.74 2.67 0.77; O -1.91 3.67 -0.20; Mg 3.56 2.16 -0.22; O -3.86 1.85 -0.03; Si 0.05 2.07 3.93; O -0.37 3.40 3.06; O 3.67 2.18 1.90; O 2.09 4.15 2.44; O -3.31 3.68 1.90", "rates": {"25 °C": {"log10_prefactor_per_s": 14.3, "log10_rate_once_there_per_s": -26.5, "log10_rate_at_1_bar_per_s": -28.6, "its_range_over_the_methods": [-33.8, -28.6], "free_energy_of_reaction_eV": 2.28}, "400 °C": {"log10_prefactor_per_s": 13.5, "log10_rate_once_there_per_s": -4.6, "log10_rate_at_1_bar_per_s": -10.3, "its_range_over_the_methods": [-12.6, -10.3], "free_energy_of_reaction_eV": 2.93}, "900 °C": {"log10_prefactor_per_s": 13.3, "log10_rate_once_there_per_s": 2.9, "log10_rate_at_1_bar_per_s": -3.9, "its_range_over_the_methods": [-5.3, -3.9], "free_energy_of_reaction_eV": 3.74}}}}], "run_times": ["r²SCAN+rVV10 relaxation of the film alone, in VASP, 3 runs (110 atoms): 243 to 399 s each on 16 vCPUs (Intel Xeon).", "a search for the reaction's paths with the learned potential PET-MAD and D3(BJ), 3 runs (114 atoms): 6,172 to 9,418 s each on 8 vCPUs (AMD EPYC, Intel Xeon).", "r²SCAN+rVV10 search for the saddle and its two sides, in VASP, with the learned potential PET-MAD choosing the steps, 5 runs (114 atoms): 1,229 to 5,906 s each on 16 vCPUs (AMD EPYC, Intel Xeon).", "r²SCAN+rVV10 relaxation of the products, in VASP, with the learned potential PET-MAD choosing the steps, 5 runs (114 atoms): 295 to 558 s each on 16 vCPUs (AMD EPYC, Intel Xeon).", "single points in r²SCAN+rVV10, then rev-vdW-DF2, then r²SCAN, then PBE0-D3(BJ), in VASP, 18 runs (4 to 114 atoms): 165 to 3,640 s each on 16 vCPUs (AMD EPYC, Intel Xeon).", "r²SCAN+rVV10 vibrations of the reacting atoms, by finite differences, in VASP, 20 runs (110 to 114 atoms): 638 to 3,395 s each on 16 vCPUs (AMD EPYC, Intel Xeon).", "r²SCAN+rVV10 single points with no spin, opposed spins and as a triplet, in VASP, 10 runs (114 atoms): 635 to 4,057 s each on 16 vCPUs (AMD EPYC, Intel Xeon).", "r²SCAN+rVV10 relaxation of the film once the gas is taken out, in VASP, with the learned potential PET-MAD choosing the steps, 5 runs (110 atoms): 395 to 1,119 s each on 16 vCPUs (AMD EPYC, Intel Xeon).", "r²SCAN+rVV10 relaxation and vibrations of the free gas, in VASP (4 atoms): 650 s on 16 vCPUs (Intel Xeon)."]}